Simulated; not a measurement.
{"formula": "TiCrAs2", "space_group": "P-3m1", "property": "altermagnetism and spin splitting", "method": {"name": "r²SCAN", "program": "dft", "known_error": "Its classing of a given order agreed with a second analysis for all 137 antiferromagnets in our tests, so it is as sure as the calculated order and structure."}, "notes": ["The remaining notes are on the crystal's structure and ground state.", "A non-collinear magnetic order, of which none was calculated, may be lower.", "r²SCAN can give a metal moments that are too large, or that the real one lacks, and can choose the wrong order."], "caution": "The crystal's structure or ground state is in some doubt; see the notes after the results.", "structure": {"cell": {"a": 3.619, "c": 6.014}, "sites": [["Ti", "1a", 0, 0, 0], ["Cr", "1b", 0, 0, 0.5], ["As", "2d", "1/3", "2/3", 0.2593]], "relaxed_in": "r²SCAN", "starting_structure": "a calculated one from the Materials Project"}, "values": {"is_altermagnet": false, "largest_spin_moment_within_a_sphere_μB": 2.89}, "ground_state": {"method": "r²SCAN", "program": "dft", "energy_above_hull_meV_per_atom": 0, "magnetic_order": "antiferromagnetic"}, "notes_on_the_results": {"notes": ["In the calculated order, spins are opposed in 1/3 of the Cr–Cr pairs at 3.62 Å. The real crystal's pattern can be another.", "It isn't an altermagnet, since a translation takes one spin's atoms to the other's, which makes the two spins' bands the same at every k-point. None of the orders that were searched is one.", "The remaining notes are on the crystal's structure and ground state.", "In its magnetic order, a distortion strains the crystal by up to 0.7% and shifts atoms by up to 0.10 Å, which is averaged out in the structure that is given."]}}